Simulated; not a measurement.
{"formula": "HgReO4", "space_group": "P2_1/c", "property": "one free layer's structure and bands, and the energy to peel it off the crystal", "method": {"name": "r²SCAN+rVV10, with HSE06 for the gap that is marked so", "program": "dft", "known_error": "In our tests its exfoliation energies lay within the wide scatter of measurements for three crystals and 35% under the one measurement for a fourth, the gaps of 11 monolayers were on average a fifth narrower than tunnelling spectra give on a substrate (which itself narrows them), and the ionisation energies of three dichalcogenides were within 0.15 eV of the usual values on a substrate, so that with the narrow gaps their affinities came out 0.4 to 0.6 eV too large, while wide-gap BN's ionisation energy was 1.5 eV too small. Those tests were all without HSE06."}, "notes": ["X lies along the layer's a, and Y along its b.", "The layer's other figures leave out spin–orbit coupling.", "The layer was relaxed with about 14 Å of vacuum between its images, keeping its symmetry, and wasn't tested for distortions or unstable vibrations. Its cell is converged to about 0.3% by its stress, with any steps made between relaxations in fixed cells.", "The space group and the ground state are the bulk crystal's, as are the sizes of the errors in the later notes, though their warnings about the method hold for the layer too.", "The remaining notes are on the crystal's structure and ground state.", "The gap in r²SCAN+rVV10 is typically 20 to 30% too narrow, by our tests."], "caution": "Some of these results are doubtful; see the notes after them.", "structure": {"free_layer": {"layer_group_in_its_standard_setting": "p2_1/b11", "cell": {"a": 5.097, "b": 14.75, "gamma": 90.0}, "columns": ["element", "x", "y", "height_Å"], "atoms": [["Hg", 0.1758, 0.0593, -0.182], ["Hg", 0.3242, 0.5593, -0.182], ["Hg", 0.6758, 0.4407, 0.182], ["Hg", 0.8242, 0.9407, 0.182], ["Re", 0.6796, 0.2041, -1.78], ["Re", 0.8204, 0.7041, -1.78], ["Re", 0.1796, 0.2959, 1.78], ["Re", 0.3204, 0.7959, 1.78], ["O", 0.5777, 0.1769, -3.343], ["O", 0.9223, 0.6769, -3.343], ["O", 0.0162, 0.1903, -1.686], ["O", 0.4838, 0.6903, -1.686], ["O", 0.5981, 0.3155, -1.444], ["O", 0.9019, 0.8155, -1.444], ["O", 0.5406, 0.1294, -0.588], ["O", 0.9594, 0.6294, -0.588], ["O", 0.0406, 0.3706, 0.588], ["O", 0.4594, 0.8706, 0.588], ["O", 0.0981, 0.1845, 1.444], ["O", 0.4019, 0.6845, 1.444], ["O", 0.5162, 0.3097, 1.686], ["O", 0.9838, 0.8097, 1.686], ["O", 0.0777, 0.3231, 3.343], ["O", 0.4223, 0.8231, 3.343]], "relaxed_in": "r²SCAN+rVV10"}, "bulk_crystal": {"cell": {"a": 5.577, "b": 4.962, "c": 14.987, "beta": 108.65}, "sites": [["Hg", "4e", 0.1059, 0.1732, 0.0623], ["Re", "4e", 0.3595, 0.1482, 0.3438], ["O", "4e", 0.1662, 0.0702, 0.2318], ["O", "4e", 0.2319, 0.0198, 0.4259], ["O", "4e", 0.3369, 0.5196, 0.1388], ["O", "4e", 0.3884, 0.0083, 0.8591]], "relaxed_in": "r²SCAN+rVV10", "starting_structure": "a calculated one from the Materials Project"}}, "values": {"exfoliation_energy_meV_per_Å2": 36.1, "exfoliation_energy_meV_per_atom": 116, "exfoliation_energy_without_relaxing_the_layer_meV_per_Å2": 44.3, "layer_band_gap_eV": 3.43, "layer_gap_is_direct": null, "layer_least_direct_gap_eV": 3.46, "layer_least_direct_gap_at": "a point 0.9 of the way from Γ to X", "layer_band_gap_hse06_eV": 4.12, "layer_band_gap_with_spin_orbit_eV": 3.39, "layer_ionisation_energy_eV": 8.44, "layer_electron_affinity_eV": 5.01, "layer_magnetic_order": "none", "layer_thickness_between_outermost_nuclei_Å": 6.69, "layer_strain_when_freed_percent": {"least": -5.2, "greatest": 2.7}, "layer_spacing_in_the_crystal_Å": 5.09, "shortest_contact_between_layers_Å": 2.6}, "ground_state": {"method": "r²SCAN+rVV10", "program": "dft", "energy_above_hull_meV_per_atom": 0, "magnetic_order": "none"}, "notes_on_the_results": {"notes": ["The layer's gap comes out indirect, with its valence top at a point 0.8 of the way from Γ to X and its conduction bottom at S, but by under 0.1 eV, too little for the method to settle.", "In HSE06, by the DFT code, at the same positions and without spin–orbit coupling, the layer's gap is 4.12 eV, direct or nearly so. The crystal's gap in HSE06 is 3.60 eV.", "In the DFT code's r²SCAN+rVV10, the layer's gap is 3.39 eV with spin–orbit coupling and 3.43 eV without.", "The shortest contact between the crystal's layers is Hg–O, which may be partly a chemical bond, unlike those in the van der Waals crystals of our tests."]}, "run_times": {"this_property": ["r²SCAN+rVV10 single point, 5 runs (24 atoms): from 9 s (60 k-points) to 14 s (10 k-points, cell with vacuum) on 16 vCPUs (AMD EPYC), summing to 57 s.", "r²SCAN+rVV10 single point (24 atoms, 6 k-points, cell with vacuum): 19 s on 4 vCPUs (AMD EPYC).", "r²SCAN+rVV10 relaxation in a fixed cell, 8 runs (24 atoms, 10 k-points, cell with vacuum): from 23 s (6 steps) to 29 s (8 steps) on 16 vCPUs (AMD EPYC), summing to 3.5 min.", "r²SCAN+rVV10 single point with band energies, 8 runs (24 atoms, cell with vacuum): from 17 s (8 k-points, bands at 15 k-points) to 33 s (10 k-points, bands at 28 k-points) on 16 vCPUs (AMD EPYC), summing to 3.0 min.", "HSE06 single point with band energies (24 atoms, 4 k-points, bands at 4 k-points, cell with vacuum): 54 s on 32 vCPUs (AMD EPYC).", "HSE06 single point with band energies (24 atoms, 24 k-points, bands at 2 k-points): 41 s on 16 vCPUs (AMD EPYC).", "r²SCAN+rVV10+SOC single point with band energies (24 atoms, 6 k-points, bands at 14 k-points, cell with vacuum): 2.5 min on 16 vCPUs (AMD EPYC).", "Together these used 3.4 vCPU-hours."]}}